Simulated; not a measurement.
{"series": "SiBrCl* → SiBr* + Cl*, on the clean faces of conductors", "what_changes": "the face", "about": "These values are gathered from the members' own records, and the series may have further members that aren't given here. A pair of members is compared in the methods that have both. The methods disagree on it if two put it in opposite orders, each by more than any stated margin, and it's otherwise too close to tell if one is within that margin. Signs are counted likewise. A percentage is null where the mean size is within the margin. Agreement between methods doesn't show that they're right.", "quantities": [{"quantity": "the reaction's energy, in eV", "methods_and_checks": ["Plane-wave PAW DFT. rev-vdW-DF2 made the structures and vibrations, from starts that learned potentials proposed, and r²SCAN+rVV10, optB88-vdW and RPBE are single points on those structures. optB88-vdW is close kin to rev-vdW-DF2, so their agreement shows little, and RPBE has no dispersion, so it binds large fragments too weakly. A star marks what is adsorbed. Each fragment is alone in its cell on a clean face, where a film that grows is crowded and rough. Energies are electronic, with no zero-point energy unless they say so. Against 9 binding energies of H, O and small molecules on Ru, Rh and Ir, derived from measurements, the mean absolute error was 0.33 eV (29% of the mean size) in rev-vdW-DF2, 0.49 (43%) in r²SCAN+rVV10, 0.33 (29%) in optB88-vdW and 0.29 (25%) in RPBE. In rev-vdW-DF2, all of them were too strong. RPBE's error is mostly that of NH₃ and two alkanes, which it binds too weakly or not at all. In rev-vdW-DF2, 7 differences between them of over 0.2 eV (0.61 on average) were 25% off, and 100% had the right sign. So rev-vdW-DF2 missed our pass mark (0.2 eV and 25%, with differences under 50% off and 85% right in sign). Trends between faces are barely tested. No measured case had a halogen, a precursor or a large ligand, or was on Mo or a compound."], "members": [{"member": "C49-TiSi₂(021)", "rev-vdW-DF2": -0.73, "r²SCAN+rVV10": -0.75, "optB88-vdW": -0.62, "RPBE": -0.58}, {"member": "C54-TiSi₂(111)", "rev-vdW-DF2": 0.1, "r²SCAN+rVV10": 0.15, "optB88-vdW": 0.21, "RPBE": 0.2}, {"member": "C54-TiSi₂(131)", "rev-vdW-DF2": 0.21, "r²SCAN+rVV10": 0.44, "optB88-vdW": 0.11, "RPBE": 0.23}, {"member": "HfSi(210)", "rev-vdW-DF2": -0.27, "r²SCAN+rVV10": -0.29, "optB88-vdW": -0.33, "RPBE": -0.41}, {"member": "Mo₃Si(110)", "rev-vdW-DF2": 0.06, "r²SCAN+rVV10": 0.03, "optB88-vdW": 0.1, "RPBE": 0.01}, {"member": "Mo₅Si₃(110)", "rev-vdW-DF2": -0.35, "r²SCAN+rVV10": -0.38, "optB88-vdW": -0.32, "RPBE": -0.25}, {"member": "NbSi₂(10-12)", "rev-vdW-DF2": -0.91, "r²SCAN+rVV10": -1.0, "optB88-vdW": -0.84, "RPBE": -0.85}, {"member": "ScSi(010)", "rev-vdW-DF2": -1.26, "r²SCAN+rVV10": -1.45, "optB88-vdW": -1.31, "RPBE": -1.34}, {"member": "TaSi₂(10-12)", "rev-vdW-DF2": -0.77, "r²SCAN+rVV10": -0.84, "optB88-vdW": -0.64, "RPBE": -0.56}, {"member": "TiSi(210)", "rev-vdW-DF2": 0.03, "r²SCAN+rVV10": 0.04, "optB88-vdW": -0.04, "RPBE": -0.07}, {"member": "ZrSi₂(021)", "rev-vdW-DF2": -0.88, "r²SCAN+rVV10": -0.91, "optB88-vdW": -0.79, "RPBE": -0.81}, {"member": "hexagonal MoSi₂(10-11)", "rev-vdW-DF2": -0.48, "r²SCAN+rVV10": -0.59, "optB88-vdW": -0.37, "RPBE": -0.39}, {"member": "tetragonal MoSi₂(110)", "rev-vdW-DF2": -0.31, "r²SCAN+rVV10": -0.15, "optB88-vdW": -0.34, "RPBE": -0.14}, {"member": "tetragonal MoSi₂(112)", "note": "SiBr* moves distant atoms of the slab by up to 0.43 Å, so its energy may include a change of the face itself.", "rev-vdW-DF2": -0.3, "r²SCAN+rVV10": -0.34, "optB88-vdW": -0.21, "RPBE": -0.41}, {"member": "tetragonal WSi₂(112)", "rev-vdW-DF2": -0.28, "r²SCAN+rVV10": -0.32, "optB88-vdW": -0.27, "RPBE": -0.41}], "agreement": {"margin": 0.05, "all methods but RPBE": {"on_each_member's_sign": {"agree": 13, "disagree": 0, "too_close_to_tell": 2}, "on_each_pair's_order": {"agree": 86, "disagree": 3, "too_close_to_tell": 16}}, "all methods": {"on_each_member's_sign": {"agree": 13, "disagree": 0, "too_close_to_tell": 2}, "on_each_pair's_order": {"agree": 84, "disagree": 6, "too_close_to_tell": 15}}, "r²SCAN+rVV10 against rev-vdW-DF2": {"on_each_member's_sign": {"agree": 13, "disagree": 0, "too_close_to_tell": 2}, "on_each_pair's_order": {"agree": 93, "disagree": 0, "too_close_to_tell": 12}, "mean_difference": -0.0147, "mean_absolute_difference_as_percent_of_the_mean_size": 16.1, "mean_absolute_difference_in_changes_between_members_as_percent_of_their_mean_size": 21.8}, "optB88-vdW against rev-vdW-DF2": {"on_each_member's_sign": {"agree": 14, "disagree": 0, "too_close_to_tell": 1}, "on_each_pair's_order": {"agree": 86, "disagree": 1, "too_close_to_tell": 18}, "mean_difference": 0.032, "mean_absolute_difference_as_percent_of_the_mean_size": 15.9, "mean_absolute_difference_in_changes_between_members_as_percent_of_their_mean_size": 18.2}, "RPBE against rev-vdW-DF2": {"on_each_member's_sign": {"agree": 13, "disagree": 0, "too_close_to_tell": 2}, "on_each_pair's_order": {"agree": 87, "disagree": 2, "too_close_to_tell": 16}, "mean_difference": 0.024, "mean_absolute_difference_as_percent_of_the_mean_size": 22.8, "mean_absolute_difference_in_changes_between_members_as_percent_of_their_mean_size": 27.7}}}, {"quantity": "the barrier, as the rise from the reactants to the highest of them, the top and the products, in eV", "methods_and_checks": ["Plane-wave PAW DFT. rev-vdW-DF2 made the structures and vibrations, from starts that learned potentials proposed, and r²SCAN+rVV10, optB88-vdW and RPBE are single points on those structures. optB88-vdW is close kin to rev-vdW-DF2, so their agreement shows little, and RPBE has no dispersion, so it binds large fragments too weakly. A star marks what is adsorbed. Each fragment is alone in its cell on a clean face, where a film that grows is crowded and rough. Energies are electronic, with no zero-point energy unless they say so. Against 15 barriers of small molecules on Ru, Rh, Ir and NiAl, derived from measurements (three are those of functionals that match molecular beams, one of them RPBE), the mean absolute error was 0.41 eV (46% of the mean size) in rev-vdW-DF2, 0.50 (55%) in r²SCAN+rVV10, 0.35 (39%) in optB88-vdW and 0.16 (18%) in RPBE. On average rev-vdW-DF2 put the 7 from the gas 0.56 eV (77%) too low, the 5 splittings on the surface 0.29 eV (31%) too low and the 3 recombinations 0.28 eV (22%) too high. In rev-vdW-DF2, 29 differences between them of over 0.2 eV (0.87 on average) were 58% off, and 86% had the right sign. So rev-vdW-DF2 missed our pass mark (0.2 eV and 25%, with differences under 50% off and 85% right in sign). RPBE met it. Trends between faces are barely tested. No measured case had a halogen, a precursor or a large ligand, or was on Mo or a silicide."], "members": [{"member": "C49-TiSi₂(021)", "rev-vdW-DF2": 0.4, "r²SCAN+rVV10": 0.59, "optB88-vdW": 0.45, "RPBE": 0.65}, {"member": "C54-TiSi₂(111)", "note": "On a rigid slab the saddle has no imaginary mode, so its lowest one is left out of the rates. The top moves an atom of the slab by 1.11 Å, so it doesn't simply lie on the face as that was cut.", "rev-vdW-DF2": 0.49, "r²SCAN+rVV10": 0.62, "optB88-vdW": 0.54, "RPBE": 0.75}, {"member": "C54-TiSi₂(131)", "note": "The minimum just after the top lies 0.23 eV below the products apart, so the way back from there is that much higher.", "rev-vdW-DF2": 0.21, "r²SCAN+rVV10": 0.44, "optB88-vdW": 0.11, "RPBE": 0.23}, {"member": "HfSi(210)", "rev-vdW-DF2": 0.11, "r²SCAN+rVV10": 0.18, "optB88-vdW": 0.07, "RPBE": 0.11}, {"member": "Mo₃Si(110)", "rev-vdW-DF2": 0.45, "r²SCAN+rVV10": 0.54, "optB88-vdW": 0.44, "RPBE": 0.48}, {"member": "Mo₅Si₃(110)", "rev-vdW-DF2": 0.76, "r²SCAN+rVV10": 0.86, "optB88-vdW": 0.78, "RPBE": 0.85}, {"member": "NbSi₂(10-12)", "rev-vdW-DF2": 0.23, "r²SCAN+rVV10": 0.3, "optB88-vdW": 0.24, "RPBE": 0.3}, {"member": "ScSi(010)", "note": "The saddle's mode hardly changes the reacting Cl–Si distance, so it's mainly another motion, such as a turn, a slide or an approach to the slab. ", "r²SCAN+rVV10": 0.58, "optB88-vdW": 0.64, "RPBE": 0.4}, {"member": "TaSi₂(10-12)", "note": "The saddle's mode hardly changes the reacting Cl–Si distance, so it's mainly another motion, such as a turn, a slide or an approach to the slab.", "rev-vdW-DF2": 0.28, "r²SCAN+rVV10": 0.28, "optB88-vdW": 0.31, "RPBE": 0.29}, {"member": "TiSi(210)", "rev-vdW-DF2": 0.15, "r²SCAN+rVV10": 0.24, "optB88-vdW": 0.12, "RPBE": 0.18}, {"member": "ZrSi₂(021)", "note": "The saddle's mode hardly changes the reacting Cl–Si distance, so it's mainly another motion, such as a turn, a slide or an approach to the slab.", "rev-vdW-DF2": 0.22, "r²SCAN+rVV10": 0.34, "optB88-vdW": 0.26, "RPBE": 0.29}, {"member": "hexagonal MoSi₂(10-11)", "rev-vdW-DF2": 0.22, "r²SCAN+rVV10": 0.3, "optB88-vdW": 0.35, "RPBE": 0.27}, {"member": "tetragonal MoSi₂(110)", "note": "The saddle's mode hardly changes the reacting Cl–Si distance, so it's mainly another motion, such as a turn, a slide or an approach to the slab.", "rev-vdW-DF2": 0.22, "r²SCAN+rVV10": 0.42, "optB88-vdW": 0.2, "RPBE": 0.42}, {"member": "tetragonal MoSi₂(112)", "note": "SiBr* moves distant atoms of the slab by up to 0.43 Å, so its energy may include a change of the face itself.", "rev-vdW-DF2": 0.28, "r²SCAN+rVV10": 0.35, "optB88-vdW": 0.31, "RPBE": 0.3}, {"member": "tetragonal WSi₂(112)", "rev-vdW-DF2": 0.29, "r²SCAN+rVV10": 0.35, "optB88-vdW": 0.32, "RPBE": 0.32}]}]}